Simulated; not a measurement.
{"formula": "SbTeI", "space_group": "C2/m", "property": "Mössbauer parameters", "of": {"nucleus": "121Sb"}, "method": {"name": "r²SCAN+rVV10", "program": "dft", "known_error": "In our tests its isomer shifts missed 16 measured ones by 0.5 mm/s on average, and its quadrupole couplings missed 83 measured ones of various elements, three of them Sb's, by 10% in the median."}, "notes": ["The parameters are for atoms at rest. Velocities are for the γ ray of 37.13 keV. The coupling is eQVzz, for the ground level's tabulated quadrupole moment Q of −543 mb (Stone, IAEA, INDC(NDS)-0833, 2021).", "The isomer shift is against InSb, from the density at the nucleus by a straight line that is fitted to the measured shifts of 16 sites. In our tests that line put InSb itself at +0.47 mm/s, and not at zero. How well it ranks similar crystals hasn't been tested.", "Spin–orbit coupling is left out, which can move the gradients at and beside Sb, Te and I. In our tests it moved some heavy elements' by next to nothing, and Bi's in Bi₂Se₃ by over half.", "The remaining notes are on the crystal's structure and ground state.", "With spin–orbit coupling a gap in r²SCAN+rVV10 is usually too narrow, so it needn't be nearer the real one than the gap without."], "caution": "The crystal's structure or ground state is in some doubt; see the notes after the results.", "structure": {"cell": {"a": 13.865, "b": 4.251, "c": 9.355, "beta": 129.02}, "sites": [["Sb", "4i", 0.1322, 0, 0.2554], ["Te", "4i", 0.1761, 0, 0.5955], ["I", "4i", 0.4193, 0, 0.1359]], "relaxed_in": "r²SCAN+rVV10", "starting_structure": "a measured one from the Crystallography Open Database"}, "values": {"sites": {"Sb": {"isomer_shift_mm_per_s": -5.92, "quadrupole_coupling_mm_per_s": 6.88, "Vzz_1e21_V_per_m2": -15.7, "asymmetry": 0.11, "Vzz_axis": "at 17° to its shortest bond (to Te)"}}}, "ground_state": {"method": "r²SCAN+rVV10", "program": "dft", "energy_above_hull_meV_per_atom": 0, "magnetic_order": "none"}, "notes_on_the_results": {"notes": ["By Löwdin's projections, Sb's valence shell holds 1.92 s and 2.68 p electrons, of which the p orbital along the axis of Vzz holds 0.97 electrons, and the two across it 0.86 each on average. These counts move charge from anions to cations, so they compare only between sites with like neighbours, and to about 0.03 electron. In our tests an imbalance of under 0.2 electron followed the gradient poorly. In a few test crystals an s electron was worth about −19 mm/s of shift, and a p electron +1.", "The remaining notes are on the crystal's structure and ground state.", "At its size, the gap in r²SCAN+rVV10 is typically 20 to 40% too narrow, by our tests, and can be under half the real one."]}, "run_times": {"this_property": ["r²SCAN+rVV10 single point with electric field gradients (6 atoms, 200 k-points): 16 s on 4 vCPUs (AMD EPYC).", "r²SCAN+rVV10 single point (6 atoms, 200 k-points): 28 s on 4 vCPUs (AMD EPYC).", "Together these used 2.9 vCPU-minutes."]}}